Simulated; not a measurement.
{"formula": "Mn3PtTe8", "space_group": "R-3m", "property": "band gap", "method": {"name": "HSE06, without phonons or spin–orbit coupling", "program": "dft", "known_error": "In our tests HSE06 left no gap in two magnets that are measured to have one of about 1 eV or more."}, "notes": ["The calculation keeps the crystal's symmetry, so it could miss a gap that needs orbitals or charges to order, or atoms to pair.", "The remaining notes are on the crystal's structure and ground state.", "r²SCAN+rVV10 can give a metal moments that are too large, or that the real one lacks, and can choose the wrong order."], "values": {"band_gap_eV": 0.0}, "structure": {"cell": {"a": 7.774, "c": 18.574}, "sites": [["Mn", "9d", 0.5, 0, 0.5], ["Pt", "3b", 0, 0, 0.5], ["Te", "6c", 0, 0, 0.2487], ["Te", "18h", 0.168, 0.832, 0.0856]], "relaxed_in": "r²SCAN+rVV10", "starting_structure": "a calculated one from the Alexandria database"}, "ground_state": {"method": "r²SCAN+rVV10", "program": "dft", "energy_above_hull_meV_per_atom": 36, "band_gap_eV": 0.0, "band_gap_with_spin_orbit_eV": 0.0, "magnetic_order": "ferromagnetic"}, "notes_on_the_results": {"notes": ["Neither spin has a gap at the Fermi level in HSE06."]}, "run_times": {"this_property": ["HSE06 single point with band energies (12 atoms, 4×4×4 k-mesh, bands at 4 k-points, spin-polarised): 2.2 min on 16 vCPUs (AMD EPYC).", "HSE06 single point with band energies (12 atoms, 4×4×4 k-mesh, bands at 4 k-points, spin-polarised): 74 s on 32 vCPUs (AMD EPYC).", "PBEsol+U single point, 2 runs (12 atoms, 2×2×2 k-mesh, spin-polarised): 8 to 9 s each on 4 vCPUs (AMD EPYC).", "PBEsol+U search for the lowest filling of the orbitals (12 atoms, 2×2×2 k-mesh, spin-polarised, light settings): 10 s on 4 vCPUs (AMD EPYC).", "Together these used 76 vCPU-minutes."]}}